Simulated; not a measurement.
{"material": "A free film of polar orthorhombic (Pca2₁) HfO2 with (001) faces, 6 layers of cations thick, at its crystal's own lattice, with 1 × (F⁻ added on the polarisation's positive face and H⁺ added on its negative one) in the cell", "series": ["A free film of polar orthorhombic (Pca2₁) HfO2 with (001) faces, 6 layers of cations thick, at its crystal's own lattice. What changes is what cancels the polarisation's bound charge.", "A free film of a compound in the phase polar orthorhombic (Pca2₁) with (001) faces, 6 layers of cations thick, at its crystal's own lattice, with 1 × (F⁻ added on the polarisation's positive face and H⁺ added on its negative one) in the cell. What changes is the compound."], "method": "Plane-wave PAW DFT in VASP 6.6.1, with static nuclei and a 600 eV cutoff, on a neutral periodic film of Hf12O24HF with 14 Å of vacuum and a dipole correction. It was cut from the crystal's r²SCAN+rVV10 structure (indexed on a cell of 5.225, 5.015 and 5.038 Å at 90.0°, 90.0° and 90.0°), with a face of 5.015 × 5.225 Å at 90.0°. Energies are on a 2×2 k-mesh that is shifted off Γ. Levels are on a 2×2 one with Γ, which can miss a band's edge, and so are HSE06's energies, as differences from r²SCAN+rVV10's. One-shot HSE06 is HSE06's energy and levels on r²SCAN+rVV10's orbitals, without self-consistency. There is no vibrational energy, substrate or electrode. The learned potential PET-MAD, with an electrostatic term of ours, relaxed 738 arrangements of a face on 1 cut of the crystal, with the inside held, and then 26 whole films. It also relaxed 1 start made from the forms that like films take at another thickness or strain, in a smaller cell or in a like compound. With steps from PET-MAD, r²SCAN+rVV10 relaxed 2 structures, and this is the lowest that keeps the phase. The others ended +0.01 eV from it. No larger cell was searched, and no other phase unless this film or a like one fell into it. Every atom was free, with no symmetry. The other functionals' values are single points on that structure and on its crystal's. By our own marks, a film keeps its phase if at most a twentieth of its middle layers' bonds break, as few are new, and as vectors they lie within 0.35 Å of the crystal's on average. A bond that moves by over 1.2 Å counts as broken.", "known_errors": ["We have no measured energy for this sort of ending.", "The crystals' ionisation energies in HSE06, one-shot or self-consistent, against 9 from photoemission on oxides and GaN: 7% off on average (our mark is 10%), and 3 are too large in size; the changes between them are 71% off (mark 50%), and 24 of 27 go the right way. This missed our marks.", "A search with twice the effort, from another seed, found a lower form, by over 0.02 J/m², in 3 of 34 films with an ending or moved ions that keep their phase. The largest gain was 0.09 J/m², or 8% of their mean surface energy.", "The records give the forms so found, but a film with no such start may have missed as much.", "With hydrogen on the faces, the levels depend on which of several nearly tied arrangements is lowest. In 33 of our first 94 watered films with several forms, those within 0.1 eV of each other differed by over 0.5 eV in the vacuum's step, and by up to 1.9 eV, or 30% of an ionisation energy.", "In PBEsol, Quantum ESPRESSO's energies for each area differ from VASP's by 1.1% on average, in 82 of our bare films.", "On average over the 348 of our bare HfO2 films that had both, one-shot HSE06 differs from self-consistent HSE06 by 0.3% in the energy for each area, +0.05 eV (+0.6%) in the ionisation energy and +0.13 eV (+2.5%) in the gap.", "Another code, our DFT code, with its own PAW files, puts the polar, antipolar and tetragonal crystals' r²SCAN+rVV10 energies over the monoclinic's within 2.1 meV per cation of VASP's, and within 3.5%."], "doubts": ["Some of these results are doubtful; see the notes after them."], "thickness_at_the_crystal's_density_nm": 1.51, "r²SCAN+rVV10_phase": "Of the 42 bonds that its middle has as cut, it has broken 0, and it has made 0 new. As vectors they lie 0.06 Å from the crystal's. The coordination there is 6.8. So it keeps its phase.", "energies": {"about": "The film's energy over that of its crystal and the gases, for the area of its two faces, so it's their mean. The cell takes up 1 HF, as free molecules at 0 K.", "surface_energy_J_per_m2": {"r²SCAN+rVV10": 1.489, "r²SCAN": 1.28, "PBEsol": 1.21, "LDA": 1.328, "one-shot HSE06": 1.198, "HSE06": 1.194, "spread_as_percent_of_the_main_value": 20}, "the_compound's_usual_phase": "monoclinic (P2₁/c)", "the_film's_energy_over_that_phase's_crystal_and_the_gases_meV_per_cation": {"r²SCAN+rVV10": 450.6, "r²SCAN": 410.5, "PBEsol": 389.8, "LDA": 410.6, "one-shot HSE06": 398.5, "HSE06": 397.9}, "its_own_crystal's_part_of_that_meV_per_cation": {"r²SCAN+rVV10": 44.8, "r²SCAN": 61.7, "PBEsol": 60.0, "LDA": 48.6, "one-shot HSE06": 71.9, "HSE06": 72.4}, "energy_of_the_change_from_the_bare_film_eV": {"for": "each pair of charges", "r²SCAN+rVV10": -1.314, "r²SCAN": -0.948, "PBEsol": -0.941, "LDA": -1.58, "one-shot HSE06": -0.603, "HSE06": -0.596, "methods_agree_on_the_sign": "yes"}}, "r²SCAN+rVV10_stress": {"about": "The film's stress beyond its crystal's, as the mean of its two faces. It's positive where a face would shrink, and x is along the cell's first axis.", "surface_stress_N_per_m": {"xx": 1.71, "yy": -0.91, "xy": 2.42}}, "r²SCAN+rVV10_polarisation": {"the_crystal's_bound_charge_by_formal_charges": "0.91 e on each face of the cell (56 μC/cm²), positive on the bottom", "opposite_charge_of_the_moved_ions_e": 1, "cations'_mean_shift_against_the_anions_along_x_y_and_the_normal_A": {"in_the_crystal": [0.0, 0.0, -0.287], "in_the_film's_middle": [0.001, -0.001, -0.319]}, "about_that_shift": "The film's is the crystal's, plus the mean change in each middle cation's offset from the centre of the 8 anions that are its nearest in the unstrained crystal.", "that_shift_in_the_middle_along_the_crystal's_as_percent_of_it": 111}, "levels_eV": {"the_top's_vacuum_over_the_bottom's": {"r²SCAN+rVV10": 0.11, "r²SCAN": 0.1, "PBEsol": 0.06, "LDA": 0.05, "HSE06": 0.02}, "about_the_edges": "Against the vacuum beside each face. The film's own edges are its last filled and first empty levels, wherever in the film they lie. The crystal's edges are those of the bulk, placed by the mean potential at the middle layers' cations, so they leave out surface states and confinement.", "the_film's_own_edges": {"r²SCAN+rVV10": {"top": {"ionisation_energy": 6.4, "electron_affinity": 2.5}, "bottom": {"ionisation_energy": 6.31, "electron_affinity": 2.41}, "gap": 3.9}, "one-shot HSE06": {"top": {"ionisation_energy": 7.19, "electron_affinity": 2.1}, "bottom": {"ionisation_energy": 7.1, "electron_affinity": 2.01}, "gap": 5.09}, "HSE06": {"top": {"ionisation_energy": 7.14, "electron_affinity": 2.12}, "bottom": {"ionisation_energy": 7.12, "electron_affinity": 2.1}, "gap": 5.02}}, "the_crystal's_edges": {"r²SCAN+rVV10": {"top": {"ionisation_energy": 6.86, "electron_affinity": 1.85}, "bottom": {"ionisation_energy": 6.77, "electron_affinity": 1.76}, "gap": 5.01}, "one-shot HSE06": {"top": {"ionisation_energy": 7.61, "electron_affinity": 1.34}, "bottom": {"ionisation_energy": 7.53, "electron_affinity": 1.25}, "gap": 6.27}, "HSE06": {"top": {"ionisation_energy": 7.54, "electron_affinity": 1.37}, "bottom": {"ionisation_energy": 7.52, "electron_affinity": 1.35}, "gap": 6.18}}}, "r²SCAN+rVV10_structure": {"about": "Coordinations are Hoppe's effective ones, with their weighted bond lengths. An anion's charge is Bader's, with its hydrogens'. A face's anions are those down to 1.2 Å under its outer layer of cations.", "space_group_within_0.05_A": "P1", "its_cut_leaves_two_like_faces": false, "the_crystal": {"coordination": 6.8, "bond_A": 2.131, "bader_charge_e": 2.66, "anions": ["4 O on 3 cations at 2.10 Å, -1.32 e", "4 O on 4 cations at 2.17 Å, -1.34 e"]}, "layers_of_cations_from_the_top": {"coordination": [5.8, 6.7, 6.8, 6.8, 6.9, 5.5], "bond_A": [2.096, 2.132, 2.132, 2.132, 2.139, 2.059], "bader_charge_e": [2.62, 2.66, 2.66, 2.66, 2.66, 2.63]}, "spacings_between_them_A": [2.486, 2.528, 2.503, 2.499, 2.379], "their_changes_from_the_crystal's_percent": [-1.3, 0.4, -0.6, -0.8, -5.5], "each_face's_anions_and_any_foreign_ones_inside": {"top": ["1 O on 2 cations at 2.00 Å, -1.25 e", "2 O on 3 cations at 2.16 Å, -1.35 e", "1 OH on 2 cations at 2.16 Å, -0.68 e"], "bottom": ["1 F on 2 cations at 2.24 Å, -0.78 e", "1 O on 2 cations at 2.01 Å, -1.29 e", "1 O on 3 cations at 2.16 Å, -1.25 e", "2 O on 4 cations at 2.18 Å, -1.34 e"]}, "cell_A": [[5.015, 0.0, 0.0], [0.0, 5.225, 0.0], [0.0, 0.0, 29.7]], "fractional_positions": {"H": "0.5658 0.4050 0.7635", "O": "0.4821 0.2877 0.7427; 0.5148 0.7786 0.7380; 0.9285 0.3736 0.6800; 0.0615 0.8708 0.6784; 0.4536 0.2406 0.6571; 0.5383 0.7451 0.6539; 0.9220 0.1312 0.5925; 0.0779 0.6319 0.5925; 0.4585 0.2668 0.5727; 0.5430 0.7660 0.5714; 0.0803 0.8773 0.5086; 0.9244 0.3758 0.5084; 0.4586 0.2413 0.4877; 0.5461 0.7421 0.4866; 0.0887 0.6239 0.4265; 0.9203 0.1265 0.4242; 0.4582 0.2617 0.4035; 0.5491 0.7630 0.4010; 0.0912 0.8873 0.3465; 0.8978 0.4033 0.3455; 0.4326 0.2524 0.3202; 0.5328 0.7463 0.3132; 0.8722 0.1023 0.2767; 0.0699 0.6325 0.2608", "Hf": "0.7031 0.0235 0.6989; 0.2931 0.5471 0.6975; 0.7432 0.4661 0.6154; 0.2640 0.9717 0.6136; 0.7316 0.0358 0.5294; 0.2730 0.5372 0.5293; 0.7365 0.4670 0.4452; 0.2687 0.9700 0.4449; 0.2690 0.5375 0.3625; 0.7268 0.0403 0.3593; 0.7439 0.4533 0.2808; 0.2326 0.9709 0.2808", "F": "0.4358 0.2201 0.2365"}}, "notes_on_the_results": {"doubts": ["The bare film leaves this phase, so the energy of the change from it includes that, and is only rough. "]}, "run_times": ["a crystal's r²SCAN+rVV10 relaxation in VASP, with steps from PET-MAD (12 atoms): 430 s on 8 vCPUs (AMD EPYC).", "a search of the faces with the learned potential PET-MAD, 5 runs (36 to 38 atoms): 223 to 597 s each on 16 vCPUs (AMD EPYC, Intel Xeon).", "a film's r²SCAN+rVV10 relaxation in VASP, with steps from PET-MAD, 12 runs (36 to 38 atoms): 500 to 2,202 s each on 16 vCPUs (AMD EPYC, Intel Xeon).", "relaxations with the learned potential PET-MAD, 3 runs (36 to 38 atoms): 28 to 85 s each on 8 vCPUs (AMD EPYC, Intel Xeon).", "a film's single points in VASP, in r²SCAN+rVV10, r²SCAN, PBEsol and the LDA, with Bader's charges by critic2, 2 runs (36 to 38 atoms): 487 to 592 s each on 16 vCPUs (AMD EPYC).", "a film's one-shot HSE06 single point in VASP, after one in r²SCAN+rVV10, 2 runs (36 to 38 atoms): 302 to 324 s each on 16 vCPUs (AMD EPYC).", "a film's HSE06 single point in VASP, after one in r²SCAN+rVV10, 2 runs (36 to 38 atoms): 1,267 to 1,540 s each on 32 vCPUs (AMD EPYC).", "a crystal's single points in VASP, in r²SCAN+rVV10, r²SCAN, PBEsol and the LDA, with Bader's charges by critic2, 2 runs (12 atoms): 144 to 257 s each on 8 vCPUs (AMD EPYC).", "a crystal's one-shot HSE06 single point in VASP, after one in r²SCAN+rVV10, 3 runs (12 atoms): 109 to 135 s each on 8 vCPUs (AMD EPYC).", "a crystal's HSE06 single point in VASP, after one in r²SCAN+rVV10 (12 atoms): 427 s on 16 vCPUs (AMD EPYC).", "a crystal's HSE06 single point in VASP, after one in r²SCAN+rVV10, 2 runs (12 atoms): 583 to 599 s each on 32 vCPUs (AMD EPYC).", "a crystal's r²SCAN+rVV10 relaxation in VASP, with steps from PET-MAD (12 atoms): 473 s on 16 vCPUs (AMD EPYC).", "a crystal's single points in VASP, in r²SCAN+rVV10, r²SCAN, PBEsol and the LDA, with Bader's charges by critic2 (12 atoms): 176 s on 16 vCPUs (AMD EPYC).", "a film's relaxation in VASP, with steps from PET-MAD, with no result: 3,354 s on 16 vCPUs (Intel Xeon).", "a molecule's r²SCAN+rVV10 relaxation in VASP, and its single points in the other functionals (2 atoms): 496 s on 16 vCPUs (AMD EPYC)."]}